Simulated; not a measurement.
{"formula": "RhPt2Ga8", "space_group": "C2/m", "property": "Bader charges", "method": {"name": "r²SCAN, with Bader's analysis of the density", "program": "our DFT code", "known_error": "In our tests on over 100 crystals, our DFT code's and VASP's mean charges of an element differed by 0.01 e in the median, and by about 0.3 e at most, in perchlorates, where our DFT code's match a calculation with all the electrons."}, "notes": ["Sites are numbered by element in the order of the structure's list, and are given only where an element's atoms differ by 0.05 e or more.", "A Bader charge is not an oxidation state: in a salt it's usually smaller, and in an alloy it also counts how the atoms share the space.", "Our own script averages the atoms' charges, and gives any maximum of the density on a bond between two like atoms of a non-metal or metalloid to those atoms.", "Electrons between the atoms, as in an electride, count as an atom's unless the density has a maximum there.", "The values leave out spin–orbit coupling."], "structure": {"cell": {"a": 19.13, "b": 3.174, "c": 6.079, "beta": 102.77}, "sites": [["Rh", "2a", 0, 0, 0], ["Pt", "4i", 0.3352, 0, 0.3513], ["Ga", "4i", 0.0975, 0, 0.3481], ["Ga", "4i", 0.1405, 0, 0.9639], ["Ga", "4i", 0.2752, 0, 0.7085], ["Ga", "4i", 0.4688, 0, 0.2889]], "relaxed_in": "r²SCAN", "starting_structure": "a calculated one from the Alexandria database"}, "values": {"mean_charges_e": {"Rh": -0.82, "Pt": -1.16, "Ga": 0.39}, "charges_of_unlike_sites_e": {"Ga1": 0.52, "Ga2": 0.33, "Ga3": 0.43, "Ga4": 0.29}, "mean_basin_volumes_Å3": {"Rh": 18.8, "Pt": 21.4, "Ga": 14.8}}, "ground_state": {"method": "r²SCAN", "program": "our DFT code", "energy_above_hull_meV_per_atom": 87, "magnetic_order": "none"}, "run_times": {"this_property": ["Our DFT code, r²SCAN single point with Bader charges (11 atoms, 480 k-points): 24 s on 16 vCPUs (AMD EPYC)."]}}